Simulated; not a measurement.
{"formula": "Fe3PdPt12", "space_group": "P4/mmm", "property": "Bader charges", "method": {"name": "r²SCAN, with Bader's analysis of the density", "program": "our DFT code", "known_error": "In our tests on over 100 crystals, our DFT code's and VASP's mean charges of an element differed by 0.01 e in the median, and by about 0.3 e at most, in perchlorates, where our DFT code's match a calculation with all the electrons."}, "notes": ["Sites are numbered by element in the order of the structure's list, and are given only where an element's atoms differ by 0.05 e or more.", "A Bader charge is not an oxidation state: in a salt it's usually smaller, and in an alloy it also counts how the atoms share the space.", "Our own script averages the atoms' charges, and gives any maximum of the density on a bond between two like atoms of a non-metal or metalloid to those atoms.", "Electrons between the atoms, as in an electride, count as an atom's unless the density has a maximum there.", "The values leave out spin–orbit coupling.", "The remaining notes are on the crystal's structure and ground state.", "r²SCAN can give a metal moments that are too large, or that the real one lacks, and can choose the wrong order."], "values": {"mean_charges_e": {"Fe": 1.05, "Pd": 0.15, "Pt": -0.28}, "charges_of_unlike_sites_e": {"Pt1": -0.35, "Pt2": -0.12, "Pt3": -0.3, "Pt4": -0.34, "Pt5": -0.22}, "mean_basin_volumes_Å3": {"Fe": 9.5, "Pd": 13.7, "Pt": 16.2}}, "structure": {"cell": {"a": 3.899, "c": 15.588}, "sites": [["Fe", "1a", 0, 0, 0], ["Fe", "2g", 0, 0, 0.2522], ["Pd", "1b", 0, 0, 0.5], ["Pt", "1c", 0.5, 0.5, 0], ["Pt", "1d", 0.5, 0.5, 0.5], ["Pt", "2h", 0.5, 0.5, 0.2472], ["Pt", "4i", 0, 0.5, 0.1239], ["Pt", "4i", 0, 0.5, 0.3699]], "relaxed_in": "r²SCAN", "starting_structure": "a calculated one from the Alexandria database"}, "ground_state": {"method": "r²SCAN", "program": "our DFT code", "energy_above_hull_meV_per_atom": 0, "magnetic_order": "ferromagnetic"}, "run_times": {"this_property": ["Our DFT code, r²SCAN single point with Bader charges (16 atoms, 864 k-points, spin-polarised): 2.7 min on 16 vCPUs (Intel Xeon)."]}}